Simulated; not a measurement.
{"formula": "Ta4ZnB", "space_group": "P4/mcc", "property": "relaxed structure and formation energy", "method": {"name": "r²SCAN", "program": "dft", "known_error": "On alloys and other crystals with few anions or none in our tests, it missed measured formation enthalpies by 0.05 eV per atom and volumes by 1.5% on average. Its competing phases and elements may have used one too. Put on one zero, their energies agreed within 0.13 meV per atom in nine of ten, but about one magnetic run in fifty ended in another state."}, "notes": ["A learned potential took the relaxation's first steps, and DFT finished it. No distortion of lower symmetry was looked for, except any that an order of spins or orbitals brings, so the crystal may be unstable against one.", "The values with spin–orbit coupling rest on a further run, with no atom moved. All the others leave it out.", "The hull is built from a list of measured and predicted phases of these elements, in the same method. Most of those were relaxed by a learned potential and then loosely by DFT, which in a few left the potential's cell as it was.", "In our tests the cohesive energies of 22 transition metals missed by 0.4 eV per atom on average, and a compound carries its elements' errors in proportion.", "The states at the Fermi level are averaged over about 0.1 eV.", "The formation energy is relative to bcc Ta, hcp Zn and α-rhombohedral B.", "Our list of phases has no other structure of this formula, so none was compared."], "values": {"formation_energy_eV_per_atom": -0.351, "energy_above_hull_meV_per_atom": 10, "cohesive_energy_eV_per_atom": 6.93, "band_gap_eV": 0.0, "states_at_fermi_level_per_eV_per_atom": 0.49, "unenhanced_sommerfeld_coefficient_mJ_per_K2_per_mol_of_atoms": 1.16, "density_g_per_cm3": 14.72, "volume_Å3_per_atom": 15.04, "magnetic_order": "none", "formation_energy_with_spin_orbit_eV_per_atom": -0.355, "band_gap_with_spin_orbit_eV": 0.0, "states_at_fermi_level_with_spin_orbit_per_eV_per_atom": 0.5, "dimensions_of_bonding": 3, "is_polar": false, "nearest_neighbours_Å": {"Ta–B": 2.43, "Zn–Zn": 2.48}, "neighbours": {"Ta": "2 B at 2.43 Å (61° apart), 2 Zn at 2.74 Å and 11 Ta at 2.76 to 3.45 Å", "Zn": "2 Zn at 2.48 Å (180° apart) and 8 Ta at 2.74 Å", "B": "8 Ta at 2.43 Å [BTa₈ square antiprism]"}, "lowest_mixture_of_other_formulas": [{"formula": "Ta3B2", "space_group": "P4/mbm", "share_of_atoms": 0.417, "formation_energy_eV_per_atom": -0.741, "structure_is_from": "the Materials Project"}, {"formula": "Ta4Zn3", "space_group": "P6/mmm", "share_of_atoms": 0.389, "formation_energy_eV_per_atom": -0.128, "structure_is_from": "Alexandria"}, {"formula": "Ta", "space_group": "P-42_1m", "share_of_atoms": 0.194, "formation_energy_eV_per_atom": -0.01, "lies_below_the_elements_reference": true, "structure_is_from": "the Materials Project"}], "energy_above_that_mixture_meV_per_atom": 10}, "structure": {"cell": {"a": 6.029, "c": 4.967}, "sites": [["Ta", "8m", 0.1816, 0.3613, 0], ["Zn", "2a", 0, 0, 0.25], ["B", "2c", 0.5, 0.5, 0.25]], "relaxed_in": "r²SCAN", "before_relaxation": {"source": "a calculated one from the Alexandria database", "space_group": "P4/mcc", "cell": {"a": 6.056, "c": 5.015}, "sites": [["Ta", "8m", 0.1831, 0.363, 0], ["Zn", "2a", 0, 0, 0.25], ["B", "2c", 0.5, 0.5, 0.25]]}}, "notes_on_the_results": {"notes": ["The relaxed crystal is itself among the listed phases, one from Alexandria.", "No lower state came from starting with parallel spins."]}, "run_times": {"relaxation_and_ground_state": ["The learned potential PET-MAD, first guess at the structure, which DFT may not use (12 atoms): 18 s on 4 vCPUs (AMD EPYC).", "r²SCAN single point, 5 runs (12 atoms): from 11 s (48 k-points, spin-polarised) to 25 s (448 k-points) on 4 vCPUs (AMD EPYC), summing to 81 s.", "r²SCAN relaxation, 2 runs (12 atoms): 13 s (200 k-points, 6 steps) and 15 s (448 k-points, 4 steps) on 16 vCPUs (AMD EPYC).", "r²SCAN single point with band energies (12 atoms, 250 k-points, bands at 138 k-points): 10 s on 16 vCPUs (AMD EPYC).", "r²SCAN single point with density of states (12 atoms, 108 k-points, 864-point k-mesh for the density of states): 20 s on 4 vCPUs (AMD EPYC).", "r²SCAN+SOC single point with density of states (12 atoms, 108 k-points, 864-point k-mesh for the density of states): 23 s on 16 vCPUs (AMD EPYC).", "Together these used 24 vCPU-minutes."]}}